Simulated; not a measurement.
{"formula": "Fe7Co4Ga", "space_group": "P-1", "property": "Bader charges", "method": {"name": "r²SCAN, with Bader's analysis of the density", "program": "our DFT code", "known_error": "In our tests on over 100 crystals, our DFT code's and VASP's mean charges of an element differed by 0.01 e in the median, and by about 0.3 e at most, in perchlorates, where our DFT code's match a calculation with all the electrons."}, "notes": ["Sites are numbered by element in the order of the structure's list, and are given only where an element's atoms differ by 0.05 e or more.", "A Bader charge is not an oxidation state: in a salt it's usually smaller, and in an alloy it also counts how the atoms share the space.", "Our own script averages the atoms' charges, and gives any maximum of the density on a bond between two like atoms of a non-metal or metalloid to those atoms.", "Electrons between the atoms, as in an electride, count as an atom's unless the density has a maximum there.", "The remaining notes are on the crystal's structure and ground state.", "r²SCAN puts the magnetic metals Cr, Fe and Co too low in energy beside many of their compounds, so one that has been made can seem unstable, most of all where that element is among its competing phases.", "r²SCAN can give a metal moments that are too large, or that the real one lacks, and can choose the wrong order."], "values": {"mean_charges_e": {"Fe": 0.12, "Co": -0.19, "Ga": -0.06}, "charges_of_unlike_sites_e": {"Fe1": 0.03, "Fe2": 0.14, "Fe3": 0.18, "Fe4": 0.07, "Co1": -0.16, "Co2": -0.22}, "mean_basin_volumes_Å3": {"Fe": 11.4, "Co": 11.9, "Ga": 12.8}}, "structure": {"cell": {"a": 4.729, "b": 4.953, "c": 6.227, "alpha": 82.3, "beta": 77.84, "gamma": 80.12}, "sites": [["Fe", "1a", 0, 0, 0], ["Fe", "2i", 0.1741, 0.5838, 0.3382], ["Fe", "2i", 0.3362, 0.1688, 0.6647], ["Fe", "2i", 0.4939, 0.7537, 0.9938], ["Co", "2i", 0.1657, 0.0846, 0.3332], ["Co", "2i", 0.3362, 0.6718, 0.661], ["Ga", "1c", 0, 0.5, 0]], "relaxed_in": "r²SCAN", "starting_structure": "a calculated one from the Alexandria database"}, "ground_state": {"method": "r²SCAN", "program": "our DFT code", "energy_above_hull_meV_per_atom": 53, "magnetic_order": "ferromagnetic"}, "run_times": {"this_property": ["Our DFT code, r²SCAN single point with Bader charges (12 atoms, 660 k-points, spin-polarised): 2.8 min on 16 vCPUs (AMD EPYC)."]}}